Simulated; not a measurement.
{"formula": "SrRhGe2Si", "space_group": "I4mm", "property": "orbital make-up of the electronic states", "method": {"name": "r²SCAN, with Löwdin's projections of the states", "program": "our DFT code", "known_error": "In our tests on 61 crystals, our DFT code and VASP agreed within 0.05 eV on a centre and 1 point on a share nine times in ten, but another choice of orbitals often changes a share by 10 to 60% of itself, and typically moves a centre by 0.1 eV, or by 0.3 for an early metal's d and 0.7 for a metal's p."}, "notes": ["Our DFT code projects the states on free atoms' orbitals, made orthogonal by Löwdin's method, and our own script averages over energy, so counts and shares are approximate.", "A shell's centre is the mean energy of the middle 80% of its filled states, over all its element's atoms, and its marks are the means around their 10% and 90% points. Its count includes its share of the bonds, so a formally empty shell has one too.", "Energies are from the Fermi level, and states are counted down to −12 eV, or −17 for Ge 4s, Ge 4p and Si 3p. A shell may have gaps between its marks, so its centre is a mean and needn't be a level. Weight in a distant band can pull a mark far out, and the centre too.", "Densities of states are of both spins, and are converged to about 5%, except beside narrow peaks and in dips. Those at the Fermi level are averaged over about 0.1 eV, so beside a steep edge they take in its tail.", "The rest of the states lies in shells that aren't named, such as most elements' outer s, or in no orbital, as between the atoms. Most metals' empty p shells aren't projected on, so their neighbours' counts and shares take in part of that weight.", "The empty d shell of Sr is projected on for the shares, and not for the counts.", "The d shell of Sr is wide enough to take in part of the neighbours' states, so its weight at the Fermi level can be too high."], "values": {"filled_shells": {"Rh 4d": {"electrons_per_atom": 8.5, "centre_eV": -2.86, "lower_mark_eV": -4.8, "upper_mark_eV": -1.2}, "Ge 4s": {"electrons_per_atom": 1.5, "centre_eV": -8.33, "lower_mark_eV": -11.1, "upper_mark_eV": -2.4}, "Ge 4p": {"electrons_per_atom": 2.8, "centre_eV": -3.25, "lower_mark_eV": -7.6, "upper_mark_eV": -0.7}, "Si 3p": {"electrons_per_atom": 2.8, "centre_eV": -3.2, "lower_mark_eV": -8.0, "upper_mark_eV": -0.7}}, "states_at_the_fermi_level_per_eV_per_atom": 0.34, "mean_states_per_eV_per_atom_in_ranges_from_the_fermi_level": {"−1.5 to 0 eV": 0.49, "−0.3 to 0 eV": 0.34, "0 to 0.3 eV": 0.33, "0 to 1.5 eV": 0.3}, "shares_at_the_fermi_level_percent": {"Ge 4p": 28, "Si 3p": 22, "Rh 4d": 22, "Sr 4d": 13, "Ge 4s": 6, "the rest": 8}, "states_at_the_fermi_level_per_eV_per_atom_of_its_element": {"Sr 4d": 0.23, "Rh 4d": 0.38, "Ge 4s": 0.048, "Ge 4p": 0.24, "Si 3p": 0.38}}, "structure": {"cell": {"a": 4.423, "c": 9.934}, "sites": [["Sr", "2a", 0, 0, 0], ["Rh", "2a", 0, 0, 0.3584], ["Ge", "4b", 0, 0.5, 0.2463], ["Si", "2a", 0, 0, 0.5936]], "relaxed_in": "r²SCAN", "starting_structure": "a calculated one from the Open Quantum Materials Database"}, "ground_state": {"method": "r²SCAN", "program": "our DFT code", "energy_above_hull_meV_per_atom": 88, "magnetic_order": "none"}, "notes_on_the_results": {"notes": ["Within 1.5 eV of the Fermi level the density of states, per eV and atom and averaged over about 0.1 eV, is highest (0.63) at −0.90 eV. Within 1.5 eV of the Fermi level it is lowest (0.16) at +1.45 eV."]}, "run_times": {"this_property": ["Our DFT code, r²SCAN single point with density of states, 2 runs (5 atoms, 9×9×9 k-mesh, 16×16×16 k-mesh for the density of states): 40 to 50 s each on 4 vCPUs (AMD EPYC).", "Of these, the runs added for the analysis of the shells (methods run: r²SCAN) used 3.3 vCPU-minutes.", "Of these, the runs added for the analysis of the Fermi level (methods run: r²SCAN) used 2.7 vCPU-minutes.", "A calculation may also rest on runs that weren't added for it."]}}